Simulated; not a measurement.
{"step": "the O vacancy + H₂ → 2 H on its cations", "site": "a vacancy of O", "place": "0.2 Å into the amorphous HfO₂ from interface 1, amorphous InGa₃Zn₂O₈ under amorphous HfO₂", "stack": "amorphous HfO₂ on amorphous InGa₃Zn₂O₈", "series": ["the reactions of one O vacancy (at O113, a vacancy of O) in a stack of amorphous HfO₂ on amorphous InGa₃Zn₂O₈, by the reagent", "the step the O vacancy + H₂ → 2 H on its cations, at the O vacancy of amorphous HfO₂ in a stack of amorphous HfO₂ on amorphous InGa₃Zn₂O₈, by its depth at interface 1, amorphous InGa₃Zn₂O₈ under amorphous HfO₂", "the O vacancy + H₂ → 2 H on its cations, at the vacancy that O113 leaves in a stack of amorphous HfO₂ on amorphous InGa₃Zn₂O₈, and in stacks made from the same glass, by the channel's share of In among In and Ga"], "model": "The clean cell has 260 atoms and is 11.0 × 11.0 Å in the plane. It repeats 14 Å of amorphous InGa₃Zn₂O₈ and 12 Å of amorphous HfO₂, with no vacuum. The periodic stack has 14 Å of amorphous InGa₃Zn₂O₈ and 12 Å of amorphous HfO₂, with two abrupt interfaces and no hydrogen. Both glasses were melted and quenched together, with walls to keep their cations from mixing, on the learned potential NEP89, and then annealed on the learned potential PET-MAD, while a restraint kept the layers from polarising along the normal. This one was chosen from 8 that r²SCAN relaxed, by their energies, gaps, built-in fields and odd coordinations. It was quenched as InGaZnO₄, and Ga then replaced half of the In, evenly in depth and on the sites with fewer neighbours. r²SCAN aged it by keeping whichever of 601 local disturbances lowered it, and relaxed its atoms and its period at a fixed area. The glass rearranged on that replacement, with atoms moving by up to 2.3 Å, so a site may have other neighbours than in the InGaZnO₄ stack. It is one model of many possible local structures.", "method": "Plane-wave PAW DFT in our DFT code, with waves that fade out about a cutoff of 510 eV and end at 561, the one k-point (¼, ¼, ¼) and 0.01 eV of Gaussian smearing. A model of springs sketched routes for this step, with its possible partners and the sides from which they meet. PET-MAD and another learned potential followed those, and proposed 4 routes. The meta-GGA r²SCAN took a single point at each one's top, and relaxed the ends of the lowest 3, with all atoms free in a fixed lattice. It ran a climbing-image nudged elastic band of five inner images on 3 of them, and the one with about the lowest top is given, with a preference for the named bonds and for low ends. That path dipped under an end, so it was run again from the dip. The screened hybrid HSE06 then relaxed that route's ends and band again. The values in the double range-separated hybrid HISS are single points on HSE06's structures. The values in r²SCAN+rVV10 and the GGA RPBE are single points on r²SCAN's structures. The periodic images of each stage's fitted dipole are removed by this study's own model of layered dielectrics. Every functional's start, top and end were solved with a search for lower electronic states. This is one step at one site of one model, and another mechanism can be lower. The energies have no vibrations, tunnelling or temperature.", "known_errors": "Against 10 measured activation energies of H₂'s reaction with dangling bonds and of the H's loss, with zero-point terms, HSE06 was 0.35 eV off on average (16% of their size). That missed our marks, but beat predicting no change between like cases. The others' mean misses were: HISS 0.36 eV (17%), r²SCAN 0.39 eV (18%). At the Si and Ge of a channel, its barriers counted from H₂ in the gas were on average 0.33 eV too low (21%), and its energies to free an H atom 0.48 eV too high (18%). Some of the measured barriers count from H₂ dissolved in the oxide, which could move that first error by 0.1 eV (6%) either way. Those are all in Si, SiGe, SiC or SiO₂, and no other material's, passivant's or step's energy was checked. In 162 cases drawn at random, a wider search from another seed found a top over 0.1 eV lower in r²SCAN for 11, by up to 1.05 eV (65% of its barrier). In 124 cases, VASP's r²SCAN barrier on the same structures differed by 0.01 eV on average (0.9%). A site alone was relaxed once from the clean stack's structure, with no search for lower forms. ", "notes": ["In HSE06 an atom over 5 Å away moves by over 0.4 Å between the ends, so the energies may include a change in the stack itself.", "In r²SCAN another route's end, with the products placed otherwise, lies 0.27 eV under this one's, so the barrier from there is that much higher.", "The two paths differ in whether Ga8–O211 changes, so some of the functionals' spread may come from that.", "In HSE06, HISS, r²SCAN, r²SCAN+rVV10 and RPBE the start has two electrons in the stack's own bands, or on atoms further from the site. Its energy then may depend on this thin cell, so no barrier or reaction energy uses it."], "conventions": "The reaction energy is the end's less the start's. Each is this route's own local minimum, with the reactants or the products side by side, and their lowest form can lie well under it. Atoms keep their numbers in the clean stack, but for added ones and the site's own H, which follow those, and z runs across the layers. Each near atom is given in one periodic image, so a bond may cross the cell's edge. An IAO charge is an atom's charge in our DFT code's intrinsic atomic orbitals.", "bonds_in_HSE06": {"broken": ["Ga8–O211", "In23–O91", "In23–O114", "Zn51–O196", "Hf161–O213", "H261–H262"], "formed": ["Ga2–O195", "In23–H261", "Zn51–H261", "Zn60–O213", "Hf144–H262", "Hf178–H262", "Hf179–O193"]}, "reverse_barrier_eV": {"HSE06": 0.91, "HISS": 1.16, "r²SCAN": 0.87, "r²SCAN+rVV10": 0.86, "RPBE": 0.62}, "eV over the neutral site alone and H₂ in the gas": {"top": {"HSE06": 1.46, "HISS": 1.49, "r²SCAN": 1.26, "r²SCAN+rVV10": 1.14, "RPBE": 1.81}, "end": {"HSE06": 0.55, "HISS": 0.32, "r²SCAN": 0.39, "r²SCAN+rVV10": 0.28, "RPBE": 1.19}}, "paths": {"HSE06": {"distance_along_it_angstrom": [0.0, 1.6, 3.6, 5.36, 7.02, 8.37, 9.8], "uncorrected_energy_eV": [0.0, 0.05, 0.02, 0.14, 0.47, -0.33, -0.46], "lengths_angstrom": {"Ga2–O195": [2.59, 2.65, 2.54, 2.16, 2.11, 2.05, 2.05], "Ga8–O211": [2.1, 2.11, 2.08, 2.08, 2.11, 2.16, 2.52], "In23–O91": [2.25, 2.23, 2.23, 2.33, 2.4, 2.47, 2.77], "In23–O114": [2.21, 2.29, 2.78, 3.16, 3.21, 3.49, 3.69], "In23–H261": [3.74, 2.81, 2.67, 2.63, 1.96, 1.77, 1.8], "Zn51–O196": [2.19, 2.29, 2.38, 2.12, 2.13, 2.92, 3.31], "Zn51–H261": [2.74, 2.48, 2.51, 2.63, 2.3, 1.72, 1.71], "Zn60–O213": [2.78, 2.21, 2.11, 2.03, 2.0, 1.98, 1.97], "Hf144–H261": [3.58, 3.19, 3.42, 3.05, 2.71, 3.36, 3.52], "Hf144–H262": [3.4, 3.25, 2.94, 2.89, 2.24, 1.99, 1.99], "Hf161–O213": [2.14, 2.25, 2.39, 2.54, 2.75, 3.01, 3.15], "Hf178–H262": [3.2, 3.57, 2.57, 2.38, 2.24, 2.06, 2.08], "Hf179–O193": [3.33, 3.21, 3.15, 2.24, 2.2, 2.15, 2.24], "H261–H262": [0.75, 0.74, 0.76, 0.76, 0.97, 1.94, 2.15]}}, "r²SCAN": {"distance_along_it_angstrom": [0.0, 1.04, 2.4, 3.63, 4.89, 6.12, 7.47], "uncorrected_energy_eV": [0.0, 0.06, 0.13, 0.26, 0.79, 0.12, -0.09], "lengths_angstrom": {"Ga2–O195": [2.61, 2.68, 2.55, 2.17, 2.11, 2.05, 2.05], "In23–O91": [2.26, 2.25, 2.28, 2.39, 2.46, 2.51, 2.76], "In23–O114": [2.23, 2.3, 2.53, 2.87, 3.17, 3.47, 3.65], "In23–H261": [3.61, 3.02, 2.61, 2.64, 1.96, 1.78, 1.8], "Zn51–O196": [2.23, 2.37, 2.3, 2.2, 2.13, 2.78, 3.33], "Zn51–H261": [2.71, 2.41, 2.47, 2.73, 2.37, 1.7, 1.7], "Zn60–O213": [2.71, 2.22, 2.16, 2.1, 2.03, 2.0, 1.98], "Hf144–H261": [3.53, 3.44, 3.31, 3.01, 2.71, 3.36, 3.55], "Hf144–H262": [3.34, 2.92, 2.9, 2.68, 2.23, 1.97, 1.98], "Hf161–O213": [2.15, 2.25, 2.31, 2.41, 2.63, 2.86, 3.06], "Hf178–H262": [3.16, 2.95, 2.77, 2.49, 2.24, 2.05, 2.08], "Hf179–O193": [3.3, 3.22, 3.07, 2.59, 2.23, 2.17, 2.24], "H261–H262": [0.75, 0.74, 0.75, 0.76, 0.96, 1.95, 2.19]}}}, "hydrogen's_vibrations_in_r²SCAN": {"moving_atoms_with_all_others_held": ["H261", "H262"], "harmonic_modes_per_cm": {"start": [196, 471, 515, 559, 655, 4271], "top": [453, 623, 742, 928, 1116, 1450], "end": [608, 701, 897, 1254, 1356, 1721], "H₂ in the gas": [4437]}, "note": "The top's unstable mode needs atoms that are held here, so it isn't among these, and the top's zero-point term keeps a mode too many.", "zero_point_energy_to_add_eV": {"barrier": {"H": -0.084, "D": -0.059}, "top_over_H₂_in_the_gas": {"H": 0.05, "D": 0.04}, "reverse_barrier": {"H": -0.076, "D": -0.054}, "reaction_energy": {"H": -0.008, "D": -0.006}}}, "rates": {"about": "Estimates as (kT/h) exp(−barrier/kT), with any zero-point term above, and with no entropy or tunnelling. They are for atoms that already lie as at that end, so the supply of a reactant isn't in them. A barrier under 0.15 eV has none, nor has a path with no top between its ends, or an end that is held or that lies over a dip. The isotope ratio is from the harmonic partition functions of the modes above. An error of 0.1 eV is a factor of 18 at 125 °C, and of 6 at 400 °C.", "reverse at 125 °C": {"log10_per_second": {"HSE06": 2.4, "HISS": -0.8, "r²SCAN": 2.9, "r²SCAN+rVV10": 3.0, "RPBE": 6.0}, "spread_in_decades": 6.8, "rate_over_that_with_D_for_every_moving_H": 1.7}, "reverse at 400 °C": {"log10_per_second": {"HSE06": 6.9, "HISS": 5.0, "r²SCAN": 7.2, "r²SCAN+rVV10": 7.3, "RPBE": 9.1}, "spread_in_decades": 4.1, "rate_over_that_with_D_for_every_moving_H": 1.2}}, "electrons_in_HSE06": {"gap of amorphous InGa₃Zn₂O₈, eV": 2.86, "start": {"iao_charges": {"H261": 0.01, "H262": -0.02, "Hf144": 1.51, "Hf178": 1.53, "In23": 1.16}}, "top": {"iao_charges": {"H261": -0.01, "H262": -0.17, "Hf144": 1.48, "Hf178": 1.46, "In23": 0.65}, "localised orbitals over the valence edge of amorphous InGa₃Zn₂O₈": [{"eV": 2.72, "spin": "both", "filling": 1.0, "largest_shares": {"In23": 0.19, "H261": 0.14, "H262": 0.14, "O196": 0.08}}]}, "end": {"iao_charges": {"H261": -0.33, "H262": -0.32, "Hf144": 1.43, "Hf178": 1.47, "In23": 1.04}, "localised orbitals over the valence edge of amorphous InGa₃Zn₂O₈": [{"eV": 0.73, "spin": "both", "filling": 1.0, "largest_shares": {"H262": 0.2, "H261": 0.16, "O196": 0.07, "O259": 0.04}}]}}, "ends_in_HSE06": {"start": [{"atom": "H261", "bonds_angstrom": {"H262": 0.749}}, {"atom": "H262", "bonds_angstrom": {"H261": 0.749}}, {"atom": "Hf144", "bonds_angstrom": {"O193": 2.003, "O128": 2.033, "O91": 2.034, "O237": 2.054, "O195": 2.133, "O212": 2.168}}, {"atom": "Hf178", "bonds_angstrom": {"O88": 1.952, "O193": 1.975, "O137": 2.065, "O97": 2.16, "O117": 2.161, "O242": 2.432, "O252": 2.777}}, {"atom": "In23", "bonds_angstrom": {"O90": 2.105, "O259": 2.193, "O114": 2.209, "O196": 2.237, "O91": 2.251, "O212": 2.487}}], "end": [{"atom": "H261", "bonds_angstrom": {"Zn51": 1.708, "In23": 1.796}, "bond_angles_degrees": [135.1]}, {"atom": "H262", "bonds_angstrom": {"Hf144": 1.985, "Hf178": 2.081}, "bond_angles_degrees": [107.3]}, {"atom": "Hf144", "bonds_angstrom": {"H262": 1.985, "O237": 2.035, "O91": 2.065, "O128": 2.068, "O193": 2.144, "O212": 2.221, "O195": 2.291}}, {"atom": "Hf178", "bonds_angstrom": {"O88": 2.005, "O193": 2.072, "H262": 2.081, "O137": 2.083, "O117": 2.115, "O97": 2.134, "O242": 2.457}}, {"atom": "In23", "bonds_angstrom": {"H261": 1.796, "O90": 2.062, "O196": 2.214, "O259": 2.217, "O212": 2.295, "O79": 2.384}}]}, "near_atoms_in_HSE06_angstrom": {"start": {"H262": [-1.31, 0.85, -0.47], "H261": [-1.39, 1.35, -1.03], "Hf144": [2.05, 1.15, -0.04], "Hf178": [-0.19, -0.54, 2.18], "O193": [0.39, 0.99, 1.08], "O91": [2.26, -0.84, -0.41], "O117": [-2.06, 0.48, 1.86], "O242": [1.69, -2.07, 1.93], "In23": [0.9, -1.41, -2.11], "O212": [1.65, 0.96, -2.16], "Zn51": [-2.27, -0.9, -2.31], "O137": [-1.01, -2.31, 1.51], "O257": [-3.4, -0.43, -0.88], "Zn57": [-0.53, 2.86, 0.62], "O237": [1.24, 3.01, -0.37], "O114": [-1.02, -2.16, -1.31], "Ga12": [0.21, 1.49, -3.21], "O196": [-0.49, -0.21, -3.38], "O227": [-1.19, 2.5, -2.68], "O259": [1.51, -3.25, -1.08], "O97": [1.62, -0.14, 3.29], "O128": [3.23, 1.31, 1.61], "O88": [-0.87, -0.13, 3.96], "Hf161": [-2.06, -3.64, 0.29], "O85": [-1.8, 3.86, -0.45], "O195": [3.8, 2.05, -0.85], "Ga2": [3.36, 0.38, -2.78], "Hf179": [2.55, 1.86, 3.47], "O90": [2.67, -1.27, -3.24], "Ga33": [-1.1, -3.42, -2.77], "O252": [0.09, -2.57, 4.05], "O209": [-2.2, -2.33, -3.74], "Zn60": [0.84, -5.04, -0.42], "O79": [0.52, -3.32, -3.73], "O213": [-1.67, -4.67, -1.55], "Ga8": [-0.26, 2.25, -6.23], "O211": [-1.97, 3.3, -5.57]}, "top, those over 0.1 Å from the start": {"H262": [0.0, 0.0, 0.0], "H261": [-0.04, -0.55, -0.8], "Hf144": [1.97, 1.06, 0.06], "O193": [0.82, 1.3, 1.79], "O91": [2.61, -0.79, -0.46], "O117": [-1.95, 0.65, 1.87], "O242": [1.27, -1.94, 1.54], "In23": [1.06, -1.38, -2.19], "Zn51": [-1.85, -0.85, -2.17], "O137": [-1.28, -2.22, 1.68], "O257": [-3.01, -0.18, -0.8], "Zn57": [-0.5, 3.03, 0.68], "O237": [1.19, 2.92, -0.34], "O114": [-1.74, -2.56, -1.17], "O196": [-0.56, -0.08, -3.67], "O97": [1.72, -0.39, 3.38], "O128": [3.35, 1.24, 1.55], "Hf161": [-2.21, -3.52, 0.46], "O195": [3.73, 1.91, -0.94], "Ga2": [3.53, 0.5, -2.49], "Hf179": [2.37, 1.78, 3.27], "O90": [2.93, -1.2, -3.13], "Zn60": [0.47, -4.95, -0.65], "O79": [0.55, -3.4, -3.79], "O213": [-1.23, -4.9, -1.71]}, "end, those over 0.1 Å from the start": {"H262": [0.34, -0.19, 0.16], "H261": [-0.46, -0.9, -1.71], "Hf144": [1.89, 1.04, 0.04], "Hf178": [-0.16, -0.36, 2.17], "O193": [0.72, 1.47, 1.78], "O91": [2.84, -0.72, -0.49], "O117": [-1.98, 0.68, 1.88], "O242": [1.67, -1.96, 1.82], "In23": [1.07, -1.36, -2.52], "O212": [1.66, 0.83, -2.16], "Zn51": [-2.12, -1.2, -1.99], "O137": [-1.08, -2.16, 1.64], "O257": [-3.08, -0.26, -0.71], "Zn57": [-0.5, 2.91, 0.75], "O237": [1.21, 2.89, -0.45], "O114": [-1.97, -2.95, -1.16], "Ga12": [0.39, 1.4, -3.37], "O196": [0.16, -0.21, -4.18], "O227": [-1.06, 2.25, -2.75], "O259": [1.4, -3.05, -1.13], "O97": [1.59, -0.22, 3.38], "Hf161": [-2.21, -3.52, 0.66], "O85": [-1.73, 3.63, -0.52], "O195": [3.76, 1.89, -0.97], "Ga2": [3.59, 0.43, -2.39], "Hf179": [2.32, 1.85, 3.29], "O90": [3.03, -1.26, -3.14], "Ga33": [-1.03, -3.61, -2.69], "O209": [-1.97, -2.32, -3.66], "Zn60": [0.69, -4.92, -0.48], "O79": [0.63, -3.36, -3.74], "O213": [-0.85, -5.1, -1.7], "Ga8": [0.07, 2.05, -6.38], "O211": [-2.02, 3.2, -5.57]}}, "other_routes_in_r²SCAN": ["Its top lies 0.41 eV over the given one's.", "Its top lies 0.11 eV over the given one's."], "run_times": ["r²SCAN relaxation in our DFT code (260 atoms): 227 s on 16 vCPUs (AMD EPYC).", "r²SCAN single point with a search for lower states in our DFT code, 5 runs (259 to 261 atoms): 201 to 309 s each on 32 vCPUs (AMD EPYC).", "sketches of the reaction's routes from a model of springs: 5 s on 2 vCPUs (AMD EPYC).", "searches for saddles and their ends with a learned potential, and not DFT (261 atoms): 34 s on one shared H100.", "r²SCAN single point in our DFT code, 4 runs (261 atoms): 63 to 99 s each on 16 vCPUs (AMD EPYC).", "r²SCAN relaxation of a reaction's end in our DFT code, 11 runs (259 to 261 atoms): 119 to 357 s each on 16 vCPUs (AMD EPYC).", "search of the reaction's routes with the learned potential PET-MAD (261 atoms): 1,335 s on 16 vCPUs (AMD EPYC).", "r²SCAN elastic band in our DFT code, 4 runs (261 atoms): 1,188 to 3,054 s each on 32 vCPUs (AMD EPYC).", "HSE06 relaxation in our DFT code (260 atoms): 405 s on 32 vCPUs (AMD EPYC).", "HSE06 single point with a search for lower states in our DFT code (260 atoms): 1,134 s on 32 vCPUs (AMD EPYC).", "HSE06 relaxation of a reaction's end in our DFT code, 3 runs (259 to 261 atoms): 27 to 34 s each on one H200.", "HSE06 elastic band in our DFT code (261 atoms): 274 s on one H200.", "HSE06 single point with a search for lower states in our DFT code, 3 runs (261 atoms): 66 to 73 s each on one H100.", "HSE06 single point with a search for lower states in our DFT code (259 atoms): 59 s on one H200.", "HISS single point with a search for lower states in our DFT code, 2 runs (259 to 261 atoms): 83 to 91 s each on one H200.", "HISS single point with a search for lower states in our DFT code (260 atoms): 1,857 s on 32 vCPUs (Intel Xeon).", "HISS single point with a search for lower states in our DFT code, 2 runs (261 atoms): 91 to 104 s each on one H100.", "RPBE single point with a search for lower states in our DFT code, 5 runs (259 to 261 atoms): 121 to 158 s each on 32 vCPUs (AMD EPYC).", "r²SCAN+rVV10 single point with a search for lower states in our DFT code, 5 runs (259 to 261 atoms): 144 to 178 s each on 32 vCPUs (AMD EPYC).", "r²SCAN displacements of hydrogen in our DFT code, 3 runs (261 atoms): 693 to 1,199 s each on 16 vCPUs (AMD EPYC)."]}